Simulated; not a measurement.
{"formula": "Co2RuIr", "space_group": "I-4m2", "property": "magnetocrystalline anisotropy and orbital moments", "method": {"name": "r²SCAN with spin–orbit coupling, in the projected form, by second variation, summed by tetrahedra", "program": "dft", "known_error": "On 20 ferromagnetic metals in our tests, given their measured structures and orders, it had the measured easy direction for 16 and the anisotropy constant within a factor of two for 10, but another order can reverse its sign. r²SCAN has no unique form for spins that can tilt. On 60 random magnets with small cells, in the DFT code but with smearing, older PAW data and coarser k-meshes, the spin–orbit part in its multicollinear form, which we trust less, differed from the projected form's by a median of 21%, and had the other sign for 6. In the projected form, second variation came within 10% of self-consistent runs for 56 of the 58 of those that had both."}, "notes": ["With so heavy an element, second variation can be a third off a self-consistent result.", "The anisotropy is for 0 K, and includes the dipolar energy. We haven't tested the orbital moments against measurements.", "An element's sites are numbered as they come in the structure.", "The remaining notes are on the crystal's structure and ground state.", "r²SCAN puts the magnetic metals Cr, Fe and Co too low in energy beside many of their compounds, so one that has been made can seem unstable, most of all where that element is among its competing phases.", "r²SCAN can give a metal moments that are too large, or that the real one lacks, and can choose the wrong order."], "structure": {"cell": {"a": 3.66, "c": 7.452}, "sites": [["Co", "2a", 0, 0, 0], ["Co", "2c", 0, 0.5, 0.25], ["Ru", "2b", 0, 0, 0.5], ["Ir", "2d", 0, 0.5, 0.75]], "relaxed_in": "r²SCAN", "starting_structure": "a calculated one from the Alexandria database"}, "values": {"anisotropy_constant_MJ_per_m3": -7.26, "anisotropy_energy_meV_per_magnetic_atom": -1.1, "easy_plane_at_right_angles_to": "c", "direction_is_clear_of_the_k_point_error": true, "field_that_turns_it_out_of_the_plane_T": 19, "spin_magnetisation_T": 0.97, "orbital_moments_μB": {"spins along c": {"Co1": 0.086, "Co2": 0.1, "Ru": 0.021, "Ir": -0.012}, "spins along a": {"Co1": 0.086, "Co2": 0.08, "Ru": 0.038, "Ir": -0.049}}}, "ground_state": {"method": "r²SCAN", "program": "dft", "energy_above_hull_meV_per_atom": 144, "magnetic_order": "ferromagnetic"}, "notes_on_the_results": {"notes": ["Spin–orbit coupling is added to the collinear state by second variation. In r²SCAN the spin moments within atomic spheres are Co1 1.88, Co2 1.89, Ru 0.48, Ir 0.15 μB. The magnetic atoms are taken to be those of Co1 and Co2.", "The spins lie in the plane at right angles to c. Along c they cost 1.13 meV per magnetic atom more, so K = −7.26 MJ/m³, to within about 0.19 from the k-points and how they are summed.", "In meV per magnetic atom, the energy along a less that along c is made of −1.14 from spin–orbit coupling in second variation with smearing, +0.00 from removing the smearing and +0.01 from the dipolar fields between the atoms (without a sample's shape). Half the change in each element's spin–orbit energy is Co +0.35, Ru +0.24, Ir −1.95. That splits what two elements cause together equally between them, and would add up to the first part if second order were exact.", "Orbital moments are means over a site's atoms, projected on orthogonalised (Löwdin) atomic orbitals, in second variation, and positive where parallel to the atom's spin.", "As a magnet it has no easy axis, and so no magnetic hardness.", "The dipolar part is summed over the spin density of the run without spin–orbit coupling. It leaves out each atom's field on itself, taking an atom to be all the points that lie nearest to it.", "In its projected form, r²SCAN sees the spin density only along the direction that is being tested, so a tilt of the spins away from that direction has no exchange field.", "The finest k-mesh has 23,328 points. The directions' energies are summed on it by tetrahedra, which have no smearing but converge more slowly with the k-mesh. The density, the spin and orbital moments and the elements' shares have a Gaussian smearing of 0.1 eV. The PAW data and the cutoff, of 627 eV, are the defaults of the DFT code."]}, "run_times": {"this_property": ["r²SCAN single point (4 atoms, 864 k-points, spin-polarised): 35 s on 4 vCPUs (Intel Xeon).", "NumPy and SciPy, dipolar sum over the spin density: 2 s on 4 vCPUs (Intel Xeon).", "r²SCAN single point with force-theorem magnetic anisotropy, continued from the converged state, 2 runs (4 atoms, 864 k-points, spin-polarised): 2.6 min (6,912-point k-mesh for the non-self-consistent bands) and 6.3 min (23,328-point k-mesh for the non-self-consistent bands) on 4 vCPUs (Intel Xeon).", "Together these used 38 vCPU-minutes."]}}